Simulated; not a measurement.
{"formula": "Na2ZnSi2O6", "space_group": "Fdd2", "property": "second-order optical susceptibility", "method": {"name": "r²SCAN perturbation theory to third order, for the electrons at low frequency with the ions held", "program": "The DFT code for the response for the crystal's structure, with our own scripts for the figures over directions", "known_error": "In our tests on 17 crystals with gaps over 1.5 eV in r²SCAN, a main entry was typically 15% from the one measured with infrared light and at worst 3 times it, in NaNO₂, and small entries were far rougher."}, "notes": ["The response has local fields but no excitons, and keeps r²SCAN's own gap, which is about 4.7 eV on its k-mesh, though a mesh can miss the band edges.", "d is half of χ⁽²⁾, in Voigt's notation with x, y and z along a, b and c. Symmetry, and Kleinman's at low frequency, gives the entries that aren't listed, and all change sign in the inverted crystal.", "A powder's d is Kurtz and Perry's root mean square over orientations, which ignores phase matching. The largest d is a size, without its sign.", "Miller's ratio is the powder's d over the cube of the mean linear susceptibility.", "r²SCAN can make the gap of an oxide of Zn far too narrow and the electrons' response too large, as in our tests it made ZnO's d₃₃ three times what Zu et al. (arXiv:2304.14532) measured.", "The remaining notes are on the crystal's structure and ground state.", "The gap in r²SCAN is typically 20 to 30% too narrow, by our tests."], "structure": {"cell": {"a": 7.11, "b": 21.394, "c": 7.393}, "sites": [["Na", "16b", 0.0178, 0.1726, 0], ["Zn", "8a", 0, 0, 0.0242], ["Si", "16b", 0.0357, 0.1668, 0.548], ["O", "16b", 0.0275, 0.2677, 0.1326], ["O", "16b", 0.0473, 0.4216, 0.6524], ["O", "16b", 0.0963, 0.1184, 0.7143]], "relaxed_in": "r²SCAN", "starting_structure": "a measured one from the Crystallography Open Database"}, "values": {"powder_d_pm_per_V": 0.13, "largest_d_with_pump_and_harmonic_polarised_alike_pm_per_V": 0.19, "light_polarised_for_that_d": "along c", "d_pm_per_V": {"d33": 0.19, "d31": -0.17, "d32": 0.05}, "refractive_indices_for_light_polarised": {"along a": 1.584, "along b": 1.582, "along c": 1.589}, "miller_ratio_pm_per_V": 0.037}, "ground_state": {"method": "r²SCAN", "program": "dft", "energy_above_hull_meV_per_atom": 0, "magnetic_order": "none"}, "notes_on_the_results": {"notes": ["The structure was relaxed with older ones."]}, "run_times": {"this_property": ["r²SCAN DFPT Raman tensors and χ⁽²⁾ with their ground state (22 atoms, 9 k-points, further k-points of its own for the field's response): 82 s on 16 vCPUs (Intel Xeon)."]}}